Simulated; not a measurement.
{"formula": "CaPdUO6", "space_group": "P-31c", "property": "orbital make-up of the electronic states", "method": {"name": "r²SCAN, with Löwdin's projections of the states", "program": "our DFT code", "known_error": "In our tests on 61 crystals, our DFT code and VASP agreed within 0.05 eV on a centre and 1 point on a share nine times in ten, but another choice of orbitals often changes a share by 10 to 60% of itself, and typically moves a centre by 0.1 eV, or by 0.3 for an early metal's d and 0.7 for a metal's p."}, "notes": ["Our DFT code projects the states on free atoms' orbitals, made orthogonal by Löwdin's method, and our own script averages over energy, so counts and shares are approximate.", "A shell's centre is the mean energy of the middle 80% of its filled states, over all its element's atoms, and its marks are the means around their 10% and 90% points. Its count includes its share of the bonds, so a formally empty shell has one too.", "What a shell has below the lowest energy that is counted, as in the 2s bands of N, O and F, is left out, so its count can be short.", "Energies are from the valence-band top, and states are counted down to −12 eV. A shell may have gaps between its marks, so its centre is a mean and needn't be a level. Weight in a distant band can pull a mark far out, and the centre too.", "In reality the 5f states of U are much changed by spin–orbit coupling and by correlation, which are left out, so their figures are only a rough guide.", "The shares of the highest filled and the lowest empty state are means over any states that are degenerate with them. Those within 0.3 eV can differ, since a flatter band nearby can outweigh that state.", "The rest of the states lies in shells that aren't named, such as most elements' outer s, or in no orbital, as between the atoms. Most metals' empty p shells aren't projected on, so their neighbours' counts and shares take in part of that weight.", "The empty d shell of Ca is projected on for the shares, and not for the counts.", "The d shells of Ca and U are wide enough to take in part of the neighbours' states, so their weight in the filled states can be too high.", "The remaining notes are on the crystal's structure and ground state.", "Where empty 5f levels set the gap, that in r²SCAN can be far narrower than a hybrid functional's, and we haven't tested it against measurement.", "With spin–orbit coupling a gap in r²SCAN is usually too narrow, so it needn't be nearer the real one than the gap without."], "values": {"filled_shells": {"Pd 4d": {"electrons_per_atom": 7.8, "centre_eV": -3.92, "lower_mark_eV": -5.6, "upper_mark_eV": -0.6}, "U 6d": {"electrons_per_atom": 1.6, "centre_eV": -3.79, "lower_mark_eV": -5.5, "upper_mark_eV": -1.7}, "U 5f": {"electrons_per_atom": 2.5, "centre_eV": -2.06, "lower_mark_eV": -4.0, "upper_mark_eV": -0.6}, "O 2p": {"electrons_per_atom": 4.7, "centre_eV": -2.59, "lower_mark_eV": -5.1, "upper_mark_eV": -0.6}}, "shares_within_0.3_eV_of_the_valence_band_top_percent": {"O 2p": 68, "Pd 4d": 21, "U 5f": 5, "Ca 3d": 2, "U 6d": 1, "the rest": 5}, "shares_within_0.3_eV_of_the_conduction_band_bottom_percent": {"U 5f": 57, "O 2p": 21, "Pd 4d": 18, "Ca 3d": 1, "U 6d": 1, "the rest": 3}, "shares_of_the_highest_filled_state_percent": {"O 2p": 70, "Pd 4d": 21, "U 5f": 3, "U 6d": 1, "the rest": 6}, "shares_of_the_lowest_empty_state_percent": {"O 2p": 31, "Pd 4d": 30, "U 5f": 29, "Ca 3d": 4, "U 6d": 1, "the rest": 5}}, "structure": {"cell": {"a": 5.335, "c": 10.105}, "sites": [["Ca", "2b", 0, 0, 0], ["Pd", "2c", "1/3", "2/3", 0.25], ["U", "2d", "2/3", "1/3", 0.25], ["O", "12i", 0.0109, 0.361, 0.1406]], "relaxed_in": "r²SCAN", "starting_structure": "a calculated one from the Alexandria database"}, "ground_state": {"method": "r²SCAN", "program": "our DFT code", "energy_above_hull_meV_per_atom": 79, "magnetic_order": "none"}, "run_times": {"this_property": ["Our DFT code, r²SCAN single point with density of states, 2 runs (18 atoms, 108 k-points, 864-point k-mesh for the density of states): 24 to 25 s each on 16 vCPUs (Intel Xeon).", "Of these, the runs added for the analysis of the shells (methods run: r²SCAN) used 6.4 vCPU-minutes.", "Of these, the runs added for the analysis of the band edges (methods run: r²SCAN) used 6.7 vCPU-minutes.", "A calculation may also rest on runs that weren't added for it."]}}